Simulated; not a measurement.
{"formula": "Ag2MgSiTe4", "space_group": "I-42m", "property": "Seebeck coefficient against doping and temperature", "of": {"carriers": "holes"}, "method": {"name": "Boltzmann equation at a constant relaxation time, on r²SCAN's bands with spin–orbit coupling and without rVV10", "program": "The DFT code and BoltzTraP2 26.3.1", "known_error": "In our tests on 18 doped crystals with gaps under 1 eV in r²SCAN, it missed 76 measured coefficients by 24 μV/K in the median, and nine in ten by under 100."}, "notes": ["BoltzTraP2 interpolated the bands from 149 k-points that symmetry leaves distinct, and misses further points near the edges by about 1 meV.", "Each mass is that of one parabolic band with as many holes and the same conductivity or Seebeck coefficient. Those are of the holes alone, and count the undoped crystal's own among them.", "The values without an axis are for grains of all orientations side by side.", "While one sign of carrier conducts, the coefficient depends on how the relaxation time changes with energy, and not on its length. The second set of values has scattering in proportion to the density of states, which in doped crystals missed measurements by more, nearly always falling short, and sometimes had the wrong sign.", "Doping only moves the Fermi level in the static crystal's bands, which is crude at 10²¹ per cm³. Phonon drag and polarons are left out, and whether the crystal can be so doped or so heated isn't calculated.", "The remaining notes are on the crystal's structure and ground state.", "r²SCAN+rVV10 puts Cu's and Ag's filled d levels too high, so such a compound's gap is typically 0.6 to 1.1 eV too narrow, and can close.", "With spin–orbit coupling a gap in r²SCAN+rVV10 is usually too narrow, so it needn't be nearer the real one than the gap without."], "caution": "Some of these results are doubtful; see the notes after them.", "values": {"net_doping_per_cm3": [1e+18, 1e+19, 1e+20, 1e+21], "seebeck_coefficient_microvolt_per_K": {"300 K": [396, 223, 116, 56], "600 K": [563, 371, 207, 99], "900 K": [512, 460, 277, 131]}, "seebeck_coefficient_with_scattering_by_density_of_states_microvolt_per_K": {"300 K": [285, 112, 48, -6], "600 K": [424, 235, 95, 11], "900 K": [198, 315, 148, 37]}, "seebeck_coefficient_by_axis_microvolt_per_K": {"a": {"300 K": [387, 215, 117, 62], "600 K": [564, 373, 213, 106], "900 K": [500, 467, 286, 138]}, "c": {"300 K": [419, 241, 113, 40], "600 K": [562, 368, 195, 79], "900 K": [540, 443, 257, 111]}}, "conductivity_over_relaxation_time_1e18_per_ohm_m_s": {"300 K": [0.053, 0.48, 3.9, 33], "600 K": [0.041, 0.4, 3.7, 31], "900 K": [0.042, 0.35, 3.4, 28]}, "conductivity_over_relaxation_time_by_axis_1e18_per_ohm_m_s": {"a": {"300 K": [0.057, 0.5, 3.8, 36], "600 K": [0.042, 0.41, 3.8, 34], "900 K": [0.044, 0.37, 3.6, 31]}, "c": {"300 K": [0.045, 0.43, 3.9, 26], "600 K": [0.038, 0.38, 3.5, 24], "900 K": [0.036, 0.31, 2.9, 21]}}, "undoped_seebeck_coefficient_microvolt_per_K": {"600 K": -288, "900 K": -129}, "undoped_seebeck_coefficient_with_scattering_by_density_of_states_microvolt_per_K": {"600 K": -581, "900 K": -353}, "undoped_seebeck_coefficient_by_axis_microvolt_per_K": {"a": {"600 K": -331, "900 K": -178}, "c": {"600 K": -171, "900 K": 25}}, "undoped_conductivity_over_relaxation_time_1e18_per_ohm_m_s": {"600 K": 0.00074, "900 K": 0.025}, "undoped_conductivity_over_relaxation_time_by_axis_1e18_per_ohm_m_s": {"a": {"600 K": 0.00081, "900 K": 0.029}, "c": {"600 K": 0.0006, "900 K": 0.018}}, "undoped_carriers_of_each_sign_per_cm3": {"600 K": 5900000000000000.0, "900 K": 2.8e+17}, "fermi_level_below_the_valence_band_top_eV": {"300 K": [-0.05, 0.02, 0.12, 0.33], "600 K": [-0.18, -0.06, 0.09, 0.31], "900 K": [-0.34, -0.17, 0.02, 0.28]}, "conductivity_mass_in_electron_masses": {"300 K": [0.53, 0.59, 0.73, 0.86], "600 K": [0.69, 0.7, 0.76, 0.92], "900 K": [0.8, 0.81, 0.84, 1.0]}, "seebeck_mass_in_electron_masses": {"300 K": [0.47, 0.54, 0.93, 1.9], "600 K": [0.86, 0.89, 1.1, 1.8], "900 K": [1.2, 1.2, 1.3, 1.7]}, "highest_power_factor_over_relaxation_time_1e10_W_per_m_K2_s": {"300 K": 10, "600 K": 30, "900 K": 48}, "doping_at_that_power_factor_per_cm3": {"300 K": 1e+21, "600 K": 1e+21, "900 K": 1e+21}, "seebeck_coefficient_at_that_power_factor_microvolt_per_K": {"300 K": 56, "600 K": 99, "900 K": 133}, "with_a_coefficient_of_at_least_100_microvolt_per_K": {"highest_power_factor_over_relaxation_time_1e10_W_per_m_K2_s": {"300 K": 5.7, "600 K": 30}, "doping_at_that_power_factor_per_cm3": {"300 K": 1e+20, "600 K": 1e+21}, "seebeck_coefficient_at_that_power_factor_microvolt_per_K": {"300 K": 101, "600 K": 100}}, "gap_of_these_bands_eV": 0.84}, "structure": {"cell": {"a": 6.27, "c": 12.535}, "sites": [["Ag", "4d", 0, 0.5, 0.25], ["Mg", "2a", 0, 0, 0], ["Si", "2b", 0, 0, 0.5], ["Te", "8i", 0.2297, 0.2297, 0.3799]], "relaxed_in": "r²SCAN+rVV10", "starting_structure": "a calculated one, made by putting other elements into a structure from the Materials Project or the Crystallography Open Database and relaxing it with the learned potential PET-OMat"}, "ground_state": {"method": "r²SCAN+rVV10", "program": "dft", "energy_above_hull_meV_per_atom": 30, "magnetic_order": "none"}, "notes_on_the_results": {"notes": ["The undoped crystal's own electrons and holes change the coefficient by 10 μV/K or more up to 10¹⁸ per cm³ at 900 K, and the second set's often at heavier doping and lower temperature too. Those values hang on the gap, and on giving electrons and holes the same relaxation time. r²SCAN usually makes a gap too narrow. HSE06 gives these bands a gap of 1.22 eV.", "The bands have a gap of 0.84 eV, against a gap of 1.02 eV without spin–orbit coupling.", "Within 0.3 eV of their top, the valence bands have maxima at Γ (one valley), at Γ (one valley, 0.14 eV lower) and at the zone-boundary point k = (0.5, 0.5, 0) (2 valleys, 0.28 eV lower). Here k is in the reciprocal axes of the conventional cell. Valleys with a barrier of under 15 meV between them count as one.", "The undoped values hang on the gap, and the coefficient above all on the assumption that electrons and holes have the same relaxation time. At 600 K they hold only for a perfect crystal, since a real one's defects can outnumber so few carriers. At 300 K the gap is too wide for the sums to give them.", "The highest power factor is sought among the dopings of 10¹⁷ to 10²¹ per cm³ that give the coefficient the carriers' own sign, and leave the Fermi level within 0.5 eV of the gap. At 300 and 600 K it is still rising at one of those limits. At 300 and 600 K its coefficient is under 100 μV/K in size, so the carriers' own conduction of heat would leave a poor thermoelectric."]}, "run_times": {"this_property": ["r²SCAN single point, 2 runs (8 atoms): 10 s (36 k-points) and 12 s (147 k-points) on 4 vCPUs (AMD EPYC).", "r²SCAN single point with band energies, 2 runs (8 atoms, 36 k-points): 12 s (bands at 17 k-points) and 16 s (bands at 39 k-points) on 4 vCPUs (AMD EPYC).", "r²SCAN+SOC single point with band energies, 4 runs (8 atoms, 36 k-points): from 12 s (bands at 20 k-points) to 36 s (bands at 84 k-points) on 16 vCPUs (AMD EPYC), summing to 85 s.", "BoltzTraP2, band interpolation and Boltzmann transport (8 atoms, 10 bands, 149 irreducible k-points): 7 s on 4 vCPUs (AMD EPYC).", "BoltzTraP2, band interpolation and search for valleys (8 atoms, 10 bands, 149 irreducible k-points): 6 s on 4 vCPUs (AMD EPYC).", "Together these used 27 vCPU-minutes."]}}